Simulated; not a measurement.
{"material": "amorphous Dy₀.₇Hf₀.₃O₁.₂N₀.₃ on GaN", "family": "amorphous insulators on GaN and silicon carbide", "design": {"channel": "GaN", "host": "Dy", "guest": "Hf", "share": 0.3, "nitrogen": 0.2}, "what": "one cell of amorphous Dy₀.₇Hf₀.₃O₁.₂N₀.₃", "formula": "Dy28Hf12N12O48", "method": "Quenched from the melt with the learned potential PET-MAD, which also gave the vibrations, and relaxed with its cell in r²SCAN (our DFT code). The gap with vibrations is from one snapshot, so its difference from the gap at rest is noisy. A gap is at Γ. It passes over one filled level for every 20 anions, and up to as many empty ones that are spread over fewer than ten atoms. The optical permittivity is from r²SCAN in VASP.", "check_against_measurements": {"summary": "Barriers for holes were compared with 18 photoemission values from three groups, mostly of simple oxides on GaN. A change of insulator within one group's values was 0.63 eV off, against 1.03 eV for predicting no change, but among the metal oxides alone it was hardly better than predicting no change. Barriers for electrons failed the same check (1.6 eV off, no better than no change), and oxynitrides, the interface's own dipole and the other properties are unchecked.", "properties": {"barrier for holes": {"bar": "missed, with an error in a change of 0.63 eV, where 0.5 was allowed and predicting no change gives 1.03", "least_change_taken_as_resolved": "0.65 eV"}}, "failed": {"barrier for electrons": "an error in a change of 1.63 eV, against a bar of 0.50 and 1.60 for predicting no change"}}, "known_limit": "Against 12 measured cases on GaN and SiC, ten of this method's conduction edges were within about 0.8 eV, as often high as low. MgO's was about 3 eV too low, and that of an oxide of Al and Ti 1.5 eV too high. So a change in the barrier for electrons between insulators was no better than predicting none. Where our DFT code holds a lanthanide's 4f shell in the core, it uses pslibrary's PAW files with an added f projector. That projector was set by agreement with VASP, so a repeat in VASP isn't wholly independent.", "caveats": ["The learned potential treated Dy as Y. DFT has Dy with its 4f shell in the core, so the edges leave out any 4f levels.", "By our own rule, a cell is partly crystallised if its cations' strongest Bragg peak is over half a perfect crystal's. Glassy ones have 0.15 to 0.4 of it, and some lie between.", "The hybrid's gaps of these glasses can miss those of real films by about 2 eV either way. Silica's is 9.9 eV against a measured 8.9 (Afanas'ev and Stesmans, 2000), and MgO's barriers on GaN are 2.3 eV for holes and 0.1 for electrons, against a measured 1.2 and 2.8 (Supardan and colleagues, 2019)."], "quench_ps": 13.8, "partly_crystallised": false, "density_g_cm3": 8.519, "optical_permittivity_zz": 4.441, "gap_ev": {"r2scan": 2.717, "hse06": 3.509, "dielectric_dependent_pbe0": 4.056, "dielectric_dependent_pbe0_with_vibrations": 4.185}, "cations": {"Dy": {"anions_around": 6.179, "median_bond_angstrom": 2.303}, "Hf": {"anions_around": 5.583, "median_bond_angstrom": 2.108}}, "largest_force_left_ev_angstrom": 0.042, "structure_from_learned_potential": {"lattice_angstrom": [[11.431, 0.0, 0.0], [0.0, 11.431, 0.0], [0.0, 0.0, 11.431]], "sites_fractional": [["O", 0.5957, 0.5784, 0.1367], ["Dy", 0.0229, 0.9492, 0.8415], ["Dy", 0.691, 0.8358, 0.0139], ["O", 0.2105, 0.3396, 0.7057], ["Dy", 0.0698, 0.2533, 0.8198], ["N", 0.7961, 0.8576, 0.4229], ["Hf", 0.7796, 0.5539, 0.1646], ["Dy", 0.7278, 0.6615, 0.7481], ["O", 0.7718, 0.0358, 0.1583], ["Hf", 0.3462, 0.3003, 0.5803], ["Dy", 0.7908, 0.3762, 0.882], ["O", 0.8945, 0.596, 0.8082], ["O", 0.5726, 0.5207, 0.4386], ["O", 0.7594, 0.1388, 0.3722], ["O", 0.8625, 0.8257, 0.7138], ["Dy", 0.0968, 0.1022, 0.1017], ["O", 0.3562, 0.6503, 0.8351], ["O", 0.7732, 0.625, 0.3386], ["Dy", 0.5906, 0.1749, 0.4501], ["O", 0.2102, 0.5364, 0.4888], ["O", 0.0663, 0.7561, 0.8832], ["Dy", 0.436, 0.9, 0.4946], ["O", 0.103, 0.8533, 0.657], ["O", 0.1286, 0.5612, 0.7552], ["O", 0.4532, 0.9734, 0.6712], ["N", 0.9879, 0.8946, 0.2454], ["O", 0.2127, 0.2061, 0.4943], ["O", 0.5525, 0.8512, 0.1347], ["O", 0.991, 0.1179, 0.9384], ["Dy", 0.5086, 0.5634, 0.9527], ["Hf", 0.9881, 0.3739, 0.1494], ["Hf", 0.1751, 0.7334, 0.5228], ["O", 0.3737, 0.576, 0.287], ["O", 0.7404, 0.2588, 0.033], ["O", 0.2406, 0.9064, 0.4662], ["O", 0.9361, 0.3466, 0.7348], ["Hf", 0.6631, 0.6828, 0.4627], ["O", 0.5686, 0.2224, 0.2579], ["Dy", 0.7917, 0.0921, 0.9653], ["Hf", 0.9996, 0.7085, 0.7168], ["O", 0.3783, 0.4187, 0.9028], ["O", 0.3001, 0.1378, 0.0819], ["O", 0.7174, 0.3123, 0.5364], ["Dy", 0.0667, 0.461, 0.5931], ["Dy", 0.4355, 0.9851, 0.0509], ["O", 0.6995, 0.0636, 0.6003], ["Hf", 0.7401, 0.2219, 0.2096], ["Dy", 0.2498, 0.7607, 0.9848], ["Dy", 0.5782, 0.096, 0.7502], ["O", 0.8651, 0.9078, 0.9473], ["Dy", 0.9788, 0.8026, 0.0742], ["Hf", 0.299, 0.4974, 0.7687], ["O", 0.1687, 0.0943, 0.2884], ["Dy", 0.5353, 0.4245, 0.2701], ["N", 0.7363, 0.5704, 0.5813], ["N", 0.0922, 0.3558, 0.9924], ["Dy", 0.8578, 0.2021, 0.6095], ["Hf", 0.4553, 0.7182, 0.2026], ["N", 0.0075, 0.6481, 0.5505], ["N", 0.7406, 0.3967, 0.2541], ["O", 0.4294, 0.3209, 0.4267], ["N", 0.1435, 0.3499, 0.2521], ["Dy", 0.452, 0.8023, 0.7592], ["Dy", 0.814, 0.4476, 0.4266], ["O", 0.5969, 0.7266, 0.8817], ["O", 0.6057, 0.0106, 0.931], ["Dy", 0.1792, 0.5531, 0.2679], ["O", 0.9686, 0.3317, 0.4814], ["Dy", 0.1275, 0.0337, 0.5556], ["Dy", 0.3967, 0.5836, 0.4766], ["Hf", 0.8599, 0.9976, 0.3172], ["Dy", 0.3438, 0.1988, 0.2949], ["Dy", 0.0317, 0.5471, 0.9394], ["Dy", 0.2833, 0.3288, 0.0428], ["O", 0.4931, 0.2305, 0.6428], ["N", 0.6224, 0.7947, 0.6122], ["N", 0.9446, 0.2116, 0.2169], ["O", 0.4446, 0.0608, 0.3965], ["Dy", 0.6023, 0.43, 0.6292], ["O", 0.5046, 0.7479, 0.3823], ["N", 0.4062, 0.464, 0.6358], ["Dy", 0.1827, 0.8955, 0.2799], ["N", 0.1409, 0.7239, 0.3529], ["N", 0.8727, 0.476, 0.034], ["O", 0.8107, 0.7228, 0.1107], ["O", 0.3802, 0.644, 0.0635], ["Dy", 0.9422, 0.7208, 0.3613], ["O", 0.1146, 0.6456, 0.0879], ["O", 0.3477, 0.7355, 0.5881], ["O", 0.9745, 0.0782, 0.4534], ["O", 0.752, 0.1925, 0.7939], ["Hf", 0.0622, 0.2289, 0.3575], ["O", 0.0259, 0.0979, 0.7048], ["O", 0.962, 0.5269, 0.2621], ["Hf", 0.7597, 0.8991, 0.5883], ["O", 0.3287, 0.8455, 0.1656], ["O", 0.1257, 0.9293, 0.025], ["O", 0.3681, 0.892, 0.909], ["O", 0.3891, 0.3535, 0.1825], ["O", 0.6446, 0.4831, 0.8176]]}, "structure_after_r2scan": {"lattice_angstrom": [[11.38, 0.045, -0.005], [0.045, 11.426, 0.228], [-0.005, 0.228, 11.44]], "sites_fractional": [["O", 0.5952, 0.5885, 0.1387], ["Dy", 0.0169, 0.9488, 0.842], ["Dy", 0.6891, 0.8288, 0.0114], ["O", 0.2092, 0.3412, 0.7054], ["Dy", 0.0721, 0.2501, 0.8225], ["N", 0.8077, 0.8624, 0.4181], ["Hf", 0.7825, 0.5575, 0.1681], ["Dy", 0.7255, 0.6565, 0.7474], ["O", 0.7707, 0.0469, 0.1605], ["Hf", 0.3454, 0.301, 0.5811], ["Dy", 0.7975, 0.3809, 0.8815], ["O", 0.8942, 0.589, 0.8032], ["O", 0.5726, 0.5168, 0.4431], ["O", 0.7598, 0.1403, 0.3732], ["O", 0.8587, 0.8233, 0.7136], ["Dy", 0.0848, 0.0887, 0.1071], ["O", 0.3547, 0.6467, 0.8366], ["O", 0.7731, 0.6244, 0.344], ["Dy", 0.5921, 0.175, 0.4529], ["O", 0.2081, 0.5363, 0.4863], ["O", 0.061, 0.752, 0.8824], ["Dy", 0.4395, 0.8957, 0.4939], ["O", 0.1034, 0.8499, 0.6538], ["O", 0.1281, 0.5636, 0.7519], ["O", 0.4559, 0.9706, 0.6669], ["N", 0.0019, 0.9247, 0.2258], ["O", 0.2135, 0.2072, 0.497], ["O", 0.5522, 0.8525, 0.132], ["O", 0.9825, 0.118, 0.9402], ["Dy", 0.5036, 0.5579, 0.9567], ["Hf", 0.9893, 0.3747, 0.1489], ["Hf", 0.1743, 0.7318, 0.5196], ["O", 0.3737, 0.5742, 0.2885], ["O", 0.7428, 0.2648, 0.0322], ["O", 0.2432, 0.9041, 0.4665], ["O", 0.9387, 0.3433, 0.7333], ["Hf", 0.6607, 0.6768, 0.4637], ["O", 0.5666, 0.2272, 0.2625], ["Dy", 0.7865, 0.0943, 0.9681], ["Hf", 0.9987, 0.7086, 0.714], ["O", 0.372, 0.4165, 0.9075], ["O", 0.297, 0.1336, 0.0833], ["O", 0.7167, 0.3084, 0.5376], ["Dy", 0.0632, 0.4603, 0.5955], ["Dy", 0.4317, 0.9828, 0.0455], ["O", 0.7054, 0.0595, 0.6033], ["Hf", 0.7365, 0.2274, 0.2096], ["Dy", 0.2491, 0.7602, 0.9798], ["Dy", 0.5814, 0.0901, 0.7483], ["O", 0.8614, 0.9072, 0.9507], ["Dy", 0.9832, 0.803, 0.0766], ["Hf", 0.2977, 0.4959, 0.7688], ["O", 0.1744, 0.0998, 0.2932], ["Dy", 0.5316, 0.4279, 0.274], ["N", 0.735, 0.5638, 0.5849], ["N", 0.0844, 0.3568, 0.9891], ["Dy", 0.861, 0.2005, 0.6142], ["Hf", 0.4566, 0.7162, 0.1995], ["N", 0.0046, 0.6508, 0.5476], ["N", 0.7365, 0.4002, 0.2571], ["O", 0.4273, 0.322, 0.4269], ["N", 0.1455, 0.3534, 0.2472], ["Dy", 0.4524, 0.7984, 0.758], ["Dy", 0.8115, 0.4444, 0.4285], ["O", 0.5955, 0.722, 0.8816], ["O", 0.6062, 0.0082, 0.9312], ["Dy", 0.1785, 0.5552, 0.2686], ["O", 0.9704, 0.3311, 0.4834], ["Dy", 0.132, 0.0316, 0.557], ["Dy", 0.3961, 0.5829, 0.4774], ["Hf", 0.8669, 0.008, 0.314], ["Dy", 0.3492, 0.1998, 0.295], ["Dy", 0.0319, 0.5511, 0.9398], ["Dy", 0.275, 0.3247, 0.048], ["O", 0.4917, 0.2266, 0.6432], ["N", 0.6231, 0.7929, 0.6056], ["N", 0.9459, 0.2131, 0.2213], ["O", 0.4477, 0.0599, 0.3973], ["Dy", 0.6041, 0.4217, 0.6368], ["O", 0.5017, 0.7451, 0.3802], ["N", 0.4076, 0.4605, 0.6386], ["Dy", 0.1933, 0.9014, 0.2819], ["N", 0.1382, 0.7295, 0.3491], ["N", 0.8706, 0.4865, 0.035], ["O", 0.8149, 0.7323, 0.1274], ["O", 0.3784, 0.6434, 0.0647], ["Dy", 0.9394, 0.7214, 0.3605], ["O", 0.116, 0.6437, 0.0895], ["O", 0.3477, 0.7305, 0.5885], ["O", 0.9787, 0.0781, 0.4554], ["O", 0.7475, 0.1975, 0.7922], ["Hf", 0.068, 0.231, 0.3605], ["O", 0.0312, 0.0981, 0.7058], ["O", 0.9589, 0.5275, 0.2623], ["Hf", 0.7618, 0.8964, 0.5819], ["O", 0.3269, 0.8447, 0.1581], ["O", 0.1262, 0.9297, 0.0054], ["O", 0.3713, 0.8897, 0.9036], ["O", 0.3928, 0.3565, 0.1768], ["O", 0.6435, 0.4818, 0.8212]]}, "run_times": ["r²SCAN and HSE06 on the channel's crystal in our DFT code (4 atoms): 11 s on 16 vCPUs (Intel Xeon).", "melt, quench and vibrations of the glass with PET-MAD, 6 runs (100 atoms): 1,062 to 2,662 s each on 4 vCPUs (AMD EPYC, Intel Xeon).", "r²SCAN relaxation of the glass in our DFT code, 6 runs (100 atoms): 320 to 620 s each on 16 vCPUs (Intel Xeon).", "levels of the glass in our DFT code, once with HSE06 and twice with dielectric-dependent PBE0, 6 runs (100 atoms): 466 to 800 s each on 16 vCPUs (Intel Xeon).", "melt and quench of the insulator on the channel with PET-MAD, 10 runs (284 atoms): 561 to 2,391 s each on 16 vCPUs (AMD EPYC, Intel Xeon).", "r²SCAN relaxation of the stack in our DFT code, 10 runs (374 atoms): 471 to 1,195 s each on 16 vCPUs (Intel Xeon)."]}